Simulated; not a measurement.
{"formula": "YSc2AlC", "space_group": "P4/mmm", "property": "surface energy and work function", "of": {"face": "(1 0 0)", "terminations": ["ScAl, with YScC at 2.27 Å beneath it as cut", "YScC, with ScAl at 2.27 Å beneath it as cut"]}, "method": {"name": "r²SCAN on a slab", "program": "dft", "known_error": "In our r²SCAN tests, work functions were 0.2 eV too low on average and up to 0.7 (37 faces of 16 crystals), and five elements' mean surface energies within 21% of measurement; compounds' are untested."}, "notes": ["The surface stress is rough: in our test on one face of a metal, it went from 0.8 to 1.9 N/m with the mesh and the thickness.", "The slab's two sides differ, so its energy and stress are their means, and any pair of numbers is in the order of the terminations.", "The slab is bare and stoichiometric. A learned potential (PET-OMat) chose its cut and starting positions, from which r²SCAN relaxed it, with its middle held. A reconstruction may have been missed, and no other thickness was tried."], "caution": "The crystal's structure or ground state is in some doubt; see the notes after the results.", "structure": {"cell": {"a": 4.542, "c": 4.837}, "sites": [["Y", "1a", 0, 0, 0], ["Sc", "2e", 0, 0.5, 0.5], ["Al", "1c", 0.5, 0.5, 0], ["C", "1b", 0, 0, 0.5]], "relaxed_in": "r²SCAN", "starting_structure": "a calculated one from the Alexandria database", "slab": {"atoms": 15, "thickness_A": 13.6, "surface_cell": {"a": 4.54, "b": 4.84, "gamma": 90.0}}}, "values": {"mean_surface_energy_J_per_m2": 1.44, "work_function_eV": [3.2, 3.11], "mean_tensile_surface_stress_averaged_over_directions_N_per_m": 0.9, "outer_atoms_move_out_from_slab_middle_A": [{"Sc": -0.12, "Al": -0.3}, {"Y": 0.09, "Sc": -0.16, "C": -0.09}]}, "ground_state": {"method": "r²SCAN", "program": "dft", "energy_above_hull_meV_per_atom": 25, "magnetic_order": "none"}, "notes_on_the_results": {"notes": ["The cut breaks 9.1 Sc–Al (3.32 Å), 9.1 Sc–Sc (3.21 Å), 9.1 Y–Al (3.21 Å), 9.1 Y–Sc (3.32 Å) and 4.6 Sc–C (2.27 Å) bonds per nm², for the two new faces together.", "The remaining notes are on the crystal's structure and ground state.", "The ground state's bands, in r²SCAN, touch or overlap only slightly, and that functional can close a real gap."]}, "run_times": {"this_property": ["The learned potential PET-OMat, first guess at the structure, which DFT may not use (5 atoms): 12 s on 4 vCPUs (AMD EPYC).", "The learned potential PET-OMat, screening and relaxations of candidate slabs, 3 runs (at most 112 atoms): from 41 s (1 face) to 3.5 min (12 faces) on 16 vCPUs, summing to 5.1 min.", "r²SCAN relaxation in a fixed cell, 4 runs (cell with vacuum): from 26 s (15 atoms, 64 k-points, 4 steps) to 1.7 min (50 atoms, 24 k-points, 8 steps) on 16 vCPUs (Intel Xeon), summing to 3.8 min.", "r²SCAN single point, 4 runs: from 18 s (5 atoms, 2,016 k-points) to 61 s (15 atoms, 144 k-points, cell with vacuum) on 4 vCPUs (Intel Xeon), summing to 2.6 min.", "r²SCAN single point, 4 runs: from 25 s (15 atoms, 144 k-points, cell with vacuum) to 75 s (50 atoms, 54 k-points, cell with vacuum) on 16 vCPUs (Intel Xeon), summing to 3.5 min.", "Together these used 3.5 vCPU-hours.", "These runs were for 4 cuts of its faces together."]}}